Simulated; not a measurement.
{"formula": "Cs2LiRuCl6", "space_group": "P-3m1", "property": "magnetic ordering temperature, exchange couplings and magnons", "method": {"name": "r²SCAN+rVV10 fit to collinear orders' energies, with a classical Monte Carlo", "program": "The DFT code and UppASD 6.0.2", "known_error": "On insulators in our tests, it came within a quarter of the measured ordering temperature for 8 of 17, and was mostly too high."}, "notes": ["These values belong to the calculated collinear order, which may well not be the real one, and another order would have others.", "The couplings are from the energies of collinear orders, with the relaxed crystal held. 12 runs were made, in cells of up to 40 atoms. The k-meshes have 20 to 48 points. The order's distortion, which is averaged out of the structure, is left out of these runs too. It lowers the calculated order, so the model can understate that order's stability and its ordering temperature.", "The Curie–Weiss temperature is much rougher than an ordering temperature, and can have the wrong sign where couplings compete.", "With the same couplings, quantum spins S would have mean-field and Curie–Weiss temperatures (S + 1)/S times as large as these classical ones.", "The remaining notes are on the crystal's structure and ground state.", "Without a U, the gap in r²SCAN+rVV10 of a compound with moments on an open d shell can be several times too narrow.", "r²SCAN+rVV10 can choose the wrong magnetic order, or give one to a crystal that really has none."], "caution": "Some of these results are doubtful; see the notes after them.", "structure": {"cell": {"a": 7.113, "c": 5.96}, "sites": [["Cs", "2d", "1/3", "2/3", 0.246], ["Li", "1a", 0, 0, 0], ["Ru", "1b", 0, 0, 0.5], ["Cl", "6i", 0.1571, 0.8429, 0.7325]], "relaxed_in": "r²SCAN+rVV10", "starting_structure": "a calculated one, made by putting other elements into a structure from the Materials Project or the Crystallography Open Database and relaxing it with the learned potential PET-OMat"}, "values": {"neel_temperature_K": null}, "ground_state": {"method": "r²SCAN+rVV10", "program": "dft", "energy_above_hull_meV_per_atom": 0, "magnetic_order": "antiferromagnetic", "kind_of_order_is_decided_in_this_method": false}, "notes_on_the_results": {"notes": ["Those differ slightly, which adds to the error of any difference between the runs, and can by itself fail a check.", "The fit is too poor for any of the figures below to be given as a value. Such a misfit comes from couplings of more than two spins, from orbitals that are filled differently in different orders, or from longer couplings than could be fitted.", "They are fitted to E = −Σ J e·e over pairs of unit vectors, so a positive J favours parallel spins. There are 3 couplings, out to 9.3 Å, which take in those of longer bonds. Of the couplings, 1 is too small to tell from none, and taken as none. The fit misses the energies by 3.9 meV per spin, where those energies span 16 meV per spin. The spins are Ru 1.0 μB, by the orders' net moments.", "The chief couplings in meV, each with the first atom's number of such neighbours and how their spins lie: Ru–Ru −5.79 (2 at 5.96 Å, opposed), +1.26 (12 at 9.28 Å, 33% opposed).", "All of one atom's couplings add up to: Ru +16.6 meV. In such a sum each counts as positive where it favours this order. In the model, parallel spins lie 6.6 meV per spin above this order, with the structure held.", "Cooled in UppASD, the model ends in a spiral or canted state, 1.3 meV per spin below this order. That gain is 13.1% of the cooled state's energy. In that state the Ru–Ru pairs at 9.28 Å that are opposed in this order have a mean cosine of +0.50, and the Ru–Ru pairs at 9.28 Å that are parallel in this order have a mean cosine of +0.50. The gain is under twice what the fit misses its own energies by, so it doesn't show which state is really lower.", "In a classical Monte Carlo (UppASD) the cooled state orders at 44 K, against 74 K in mean field. That state isn't the collinear order that was calculated. The order's stiffness depends on distant couplings, which stand in for all longer ones, so the Monte Carlo's figure is rough. The Curie–Weiss temperature is +14 K for these classical spins.", "The remaining notes are on the crystal's structure and ground state.", "The magnetic order is undecided, since the lowest states are too close to rank with confidence.", "In its magnetic order, a distortion strains the crystal by up to 0.3% and shifts atoms by up to 0.02 Å, which is averaged out in the structure that is given.", "The ground state leaves out spin–orbit coupling, which is strong on Ru, and can change or remove the moments, and with them the order and any gap."]}, "run_times": {"this_property": ["r²SCAN+rVV10 single point, 10 runs (spin-polarised): from 6 s (20 atoms, 40 k-points) to 55 s (40 atoms, 24 k-points) on 16 vCPUs, summing to 5.3 min.", "r²SCAN+rVV10 single point, 2 runs (20 atoms, 48 k-points, spin-polarised): 25 to 31 s each on 16 vCPUs (Intel Xeon).", "UppASD, classical Heisenberg Monte Carlo temperature scan with the model's ground state (2 spins and 14 couplings per cell, supercells of some thousands of spins): 22 s on 16 vCPUs (AMD EPYC).", "Together these used 1.8 vCPU-hours."]}}